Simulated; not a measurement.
{"material": "amorphous Nb₀.₆Zr₀.₄O₁.₆₇N₀.₄₂ on 4H-SiC", "family": "amorphous insulators on GaN and silicon carbide", "design": {"channel": "4H-SiC", "host": "Nb", "guest": "Zr", "share": 0.4, "nitrogen": 0.2}, "what": "one periodic stack of amorphous Nb₀.₆Zr₀.₄O₁.₆₇N₀.₄₂ and 4H-SiC(0001), with two interfaces", "formula": "Nb18Zr12C120H24N14O60Si120", "method": "Quenched from the melt with the learned potential PET-MAD, and partly relaxed in r²SCAN with the channel's inner planes held. The barriers use this stack's line-up, HSE06 edges for the channel, and dielectric-dependent PBE0 edges for the vibrating glass. The channel is two mirrored halves, whose backs are capped with hydrogen and face each other across a gap.", "check_against_measurements": {"summary": "Barriers for holes were compared with 18 photoemission values from three groups, mostly of simple oxides on GaN. A change of insulator within one group's values was 0.63 eV off, against 1.03 eV for predicting no change, but among the metal oxides alone it was hardly better than predicting no change. Barriers for electrons failed the same check (1.6 eV off, no better than no change), and oxynitrides, the interface's own dipole and the other properties are unchecked.", "properties": {"barrier for holes": {"bar": "missed, with an error in a change of 0.63 eV, where 0.5 was allowed and predicting no change gives 1.03", "least_change_taken_as_resolved": "0.65 eV"}}, "failed": {"barrier for electrons": "an error in a change of 1.63 eV, against a bar of 0.50 and 1.60 for predicting no change"}}, "known_limit": "Against 12 measured cases on GaN and SiC, ten of this method's conduction edges were within about 0.8 eV, as often high as low. MgO's was about 3 eV too low, and that of an oxide of Al and Ti 1.5 eV too high. So a change in the barrier for electrons between insulators was no better than predicting none.", "caveats": ["By our own rule, a cell is partly crystallised if its cations' strongest Bragg peak is over half a perfect crystal's. Glassy ones have 0.15 to 0.4 of it, and some lie between.", "The hybrid's gaps of these glasses can miss those of real films by about 2 eV either way. Silica's is 9.9 eV against a measured 8.9 (Afanas'ev and Stesmans, 2000), and MgO's barriers on GaN are 2.3 eV for holes and 0.1 for electrons, against a measured 1.2 and 2.8 (Supardan and colleagues, 2019)."], "quench_ps": 13.8, "partly_crystallised": false, "strongest_bragg_peak_of_the_cations": 0.44, "barriers_ev": {"electrons": -0.472, "holes": 1.16}, "r2scan_gap_at_one_k_point_ev": 1.571, "largest_force_left_ev_angstrom": 0.357, "structure_from_learned_potential": {"lattice_angstrom": [[9.228, 5.328, 0.0], [-9.228, 5.328, 0.0], [0.0, 0.0, 44.135]], "sites_fractional": [["Si", 0.9982, 0.5018, 0.6238], ["Si", 0.1668, 0.8345, 0.62], ["Si", 0.9993, 0.9999, 0.623], ["Si", 0.1628, 0.3342, 0.6218], ["Si", 0.3316, 0.6697, 0.6195], ["Si", 0.3335, 0.1693, 0.6217], ["Si", 0.498, 0.5003, 0.6211], ["Si", 0.6663, 0.8339, 0.6228], ["Si", 0.5008, 0.0017, 0.6205], ["Si", 0.6664, 0.3344, 0.6206], ["Si", 0.8315, 0.6658, 0.6187], ["Si", 0.8343, 0.1675, 0.6201], ["C", 0.1635, 0.6664, 0.6066], ["C", 0.3338, 0.0029, 0.6066], ["C", 0.1655, 0.1671, 0.6078], ["C", 0.3315, 0.5005, 0.6075], ["C", 0.5018, 0.8353, 0.6068], ["C", 0.4989, 0.3346, 0.6066], ["C", 0.6634, 0.6676, 0.6068], ["C", 0.8332, 0.9988, 0.6076], ["C", 0.6673, 0.1675, 0.6067], ["C", 0.8335, 0.4993, 0.6065], ["C", 0.0001, 0.8355, 0.6071], ["C", 0.9992, 0.3363, 0.6071], ["Si", 0.1653, 0.6661, 0.5639], ["Si", 0.3335, 0.0008, 0.5639], ["Si", 0.1662, 0.1665, 0.5645], ["Si", 0.3328, 0.4997, 0.5642], ["Si", 0.5009, 0.8339, 0.564], ["Si", 0.4997, 0.3335, 0.5639], ["Si", 0.6655, 0.6669, 0.564], ["Si", 0.8333, 0.9993, 0.5644], ["Si", 0.6668, 0.1668, 0.5639], ["Si", 0.8337, 0.4994, 0.564], ["Si", 0.0003, 0.8343, 0.564], ["Si", 1.0, 0.3344, 0.5643], ["C", 0.1667, 0.5, 0.5497], ["C", 0.3333, 0.8333, 0.5497], ["C", 0.1667, 1.0, 0.5497], ["C", 0.3333, 0.3333, 0.5497], ["C", 0.5, 0.6667, 0.5497], ["C", 0.5, 0.1667, 0.5497], ["C", 0.6667, 0.5, 0.5497], ["C", 0.8333, 0.8333, 0.5497], ["C", 0.6667, 1.0, 0.5497], ["C", 0.8333, 0.3333, 0.5497], ["C", 0.0, 0.6667, 0.5497], ["C", 0.0, 0.1667, 0.5497], ["Si", 0.1667, 0.5, 0.5068], ["Si", 0.3333, 0.8333, 0.5068], ["Si", 0.1667, 1.0, 0.5068], ["Si", 0.3333, 0.3333, 0.5068], ["Si", 0.5, 0.6667, 0.5068], ["Si", 0.5, 0.1667, 0.5068], ["Si", 0.6667, 0.5, 0.5068], ["Si", 0.8333, 0.8333, 0.5068], ["Si", 0.6667, 1.0, 0.5068], ["Si", 0.8333, 0.3333, 0.5068], ["Si", 0.0, 0.6667, 0.5068], ["Si", 0.0, 0.1667, 0.5068], ["C", 0.1667, 0.6667, 0.4925], ["C", 0.3333, 0.0, 0.4925], ["C", 0.1667, 0.1667, 0.4925], ["C", 0.3333, 0.5, 0.4925], ["C", 0.5, 0.8333, 0.4925], ["C", 0.5, 0.3333, 0.4925], ["C", 0.6667, 0.6667, 0.4925], ["C", 0.8333, 0.0, 0.4925], ["C", 0.6667, 0.1667, 0.4925], ["C", 0.8333, 0.5, 0.4925], ["C", 0.0, 0.8333, 0.4925], ["C", 0.0, 0.3333, 0.4925], ["Si", 0.1667, 0.6667, 0.4498], ["Si", 0.3333, 0.0, 0.4498], ["Si", 0.1667, 0.1667, 0.4498], ["Si", 0.3333, 0.5, 0.4498], ["Si", 0.5, 0.8333, 0.4498], ["Si", 0.5, 0.3333, 0.4498], ["Si", 0.6667, 0.6667, 0.4498], ["Si", 0.8333, 0.0, 0.4498], ["Si", 0.6667, 0.1667, 0.4498], ["Si", 0.8333, 0.5, 0.4498], ["Si", 0.0, 0.8333, 0.4498], ["Si", 0.0, 0.3333, 0.4498], ["C", 1.0, 0.5, 0.4356], ["C", 0.1667, 0.8333, 0.4356], ["C", 0.0, 0.0, 0.4356], ["C", 0.1667, 0.3333, 0.4356], ["C", 0.3333, 0.6667, 0.4356], ["C", 0.3333, 0.1667, 0.4356], ["C", 0.5, 0.5, 0.4356], ["C", 0.6667, 0.8333, 0.4356], ["C", 0.5, 1.0, 0.4356], ["C", 0.6667, 0.3333, 0.4356], ["C", 0.8333, 0.6667, 0.4356], ["C", 0.8333, 0.1667, 0.4356], ["Si", 1.0, 0.5, 0.3927], ["Si", 0.1667, 0.8333, 0.3927], ["Si", 0.0, 0.0, 0.3927], ["Si", 0.1667, 0.3333, 0.3927], ["Si", 0.3333, 0.6667, 0.3927], ["Si", 0.3333, 0.1667, 0.3927], ["Si", 0.5, 0.5, 0.3927], ["Si", 0.6667, 0.8333, 0.3927], ["Si", 0.5, 1.0, 0.3927], ["Si", 0.6667, 0.3333, 0.3927], ["Si", 0.8333, 0.6667, 0.3927], ["Si", 0.8333, 0.1667, 0.3927], ["C", 0.1667, 0.6667, 0.3784], ["C", 0.3333, 0.0, 0.3784], ["C", 0.1667, 0.1667, 0.3784], ["C", 0.3333, 0.5, 0.3784], ["C", 0.5, 0.8333, 0.3784], ["C", 0.5, 0.3333, 0.3784], ["C", 0.6667, 0.6667, 0.3784], ["C", 0.8333, 0.0, 0.3784], ["C", 0.6667, 0.1667, 0.3784], ["C", 0.8333, 0.5, 0.3784], ["C", 0.0, 0.8333, 0.3784], ["C", 0.0, 0.3333, 0.3784], ["H", 0.1667, 0.6667, 0.3542], ["H", 0.3333, 0.0, 0.3542], ["H", 0.1667, 0.1667, 0.3542], ["H", 0.3333, 0.5, 0.3542], ["H", 0.5, 0.8333, 0.3542], ["H", 0.5, 0.3333, 0.3542], ["H", 0.6667, 0.6667, 0.3542], ["H", 0.8333, 0.0, 0.3542], ["H", 0.6667, 0.1667, 0.3542], ["H", 0.8333, 0.5, 0.3542], ["H", 0.0, 0.8333, 0.3542], ["H", 0.0, 0.3333, 0.3542], ["Si", 0.007, 0.5011, 0.9987], ["Si", 0.1726, 0.8359, 0.9989], ["Si", 0.0052, 0.0013, 0.001], ["Si", 0.1719, 0.3325, 0.0002], ["Si", 0.3404, 0.6645, 0.9987], ["Si", 0.3412, 0.1673, 0.9988], ["Si", 0.5064, 0.5008, 0.9999], ["Si", 0.6715, 0.8326, 0.9997], ["Si", 0.5085, 0.0024, 0.9979], ["Si", 0.6717, 0.3331, 0.9989], ["Si", 0.8413, 0.6668, 0.9989], ["Si", 0.8373, 0.1643, 0.0001], ["C", 0.1734, 0.668, 0.013], ["C", 0.3407, 0.0006, 0.0132], ["C", 0.1732, 0.167, 0.0142], ["C", 0.3387, 0.4995, 0.0144], ["C", 0.5045, 0.8338, 0.013], ["C", 0.5053, 0.3341, 0.0136], ["C", 0.6736, 0.6674, 0.0135], ["C", 0.8369, 0.9984, 0.0144], ["C", 0.6716, 0.1671, 0.0139], ["C", 0.8389, 0.4996, 0.0132], ["C", 0.0047, 0.8337, 0.0142], ["C", 0.0036, 0.333, 0.0135], ["Si", 0.168, 0.6671, 0.0564], ["Si", 0.3348, 0.0, 0.0564], ["Si", 0.1682, 0.1668, 0.0569], ["Si", 0.3342, 0.5, 0.057], ["Si", 0.5003, 0.8336, 0.0564], ["Si", 0.5006, 0.3333, 0.0566], ["Si", 0.6681, 0.667, 0.0567], ["Si", 0.8336, 0.9995, 0.0571], ["Si", 0.6672, 0.1667, 0.0567], ["Si", 0.8343, 0.4998, 0.0564], ["Si", 0.0007, 0.8332, 0.0569], ["Si", 0.0003, 0.3335, 0.0567], ["C", 0.1667, 0.5, 0.0712], ["C", 0.3333, 0.8333, 0.0712], ["C", 0.1667, 1.0, 0.0712], ["C", 0.3333, 0.3333, 0.0712], ["C", 0.5, 0.6667, 0.0712], ["C", 0.5, 0.1667, 0.0712], ["C", 0.6667, 0.5, 0.0712], ["C", 0.8333, 0.8333, 0.0712], ["C", 0.6667, 1.0, 0.0712], ["C", 0.8333, 0.3333, 0.0712], ["C", 0.0, 0.6667, 0.0712], ["C", 0.0, 0.1667, 0.0712], ["Si", 0.1667, 0.5, 0.1141], ["Si", 0.3333, 0.8333, 0.1141], ["Si", 0.1667, 1.0, 0.1141], ["Si", 0.3333, 0.3333, 0.1141], ["Si", 0.5, 0.6667, 0.1141], ["Si", 0.5, 0.1667, 0.1141], ["Si", 0.6667, 0.5, 0.1141], ["Si", 0.8333, 0.8333, 0.1141], ["Si", 0.6667, 1.0, 0.1141], ["Si", 0.8333, 0.3333, 0.1141], ["Si", 0.0, 0.6667, 0.1141], ["Si", 0.0, 0.1667, 0.1141], ["C", 0.1667, 0.6667, 0.1284], ["C", 0.3333, 0.0, 0.1284], ["C", 0.1667, 0.1667, 0.1284], ["C", 0.3333, 0.5, 0.1284], ["C", 0.5, 0.8333, 0.1284], ["C", 0.5, 0.3333, 0.1284], ["C", 0.6667, 0.6667, 0.1284], ["C", 0.8333, 0.0, 0.1284], ["C", 0.6667, 0.1667, 0.1284], ["C", 0.8333, 0.5, 0.1284], ["C", 0.0, 0.8333, 0.1284], ["C", 0.0, 0.3333, 0.1284], ["Si", 0.1667, 0.6667, 0.1712], ["Si", 0.3333, 0.0, 0.1712], ["Si", 0.1667, 0.1667, 0.1712], ["Si", 0.3333, 0.5, 0.1712], ["Si", 0.5, 0.8333, 0.1712], ["Si", 0.5, 0.3333, 0.1712], ["Si", 0.6667, 0.6667, 0.1712], ["Si", 0.8333, 0.0, 0.1712], ["Si", 0.6667, 0.1667, 0.1712], ["Si", 0.8333, 0.5, 0.1712], ["Si", 0.0, 0.8333, 0.1712], ["Si", 0.0, 0.3333, 0.1712], ["C", 1.0, 0.5, 0.1853], ["C", 0.1667, 0.8333, 0.1853], ["C", 0.0, 0.0, 0.1853], ["C", 0.1667, 0.3333, 0.1853], ["C", 0.3333, 0.6667, 0.1853], ["C", 0.3333, 0.1667, 0.1853], ["C", 0.5, 0.5, 0.1853], ["C", 0.6667, 0.8333, 0.1853], ["C", 0.5, 1.0, 0.1853], ["C", 0.6667, 0.3333, 0.1853], ["C", 0.8333, 0.6667, 0.1853], ["C", 0.8333, 0.1667, 0.1853], ["Si", 1.0, 0.5, 0.2282], ["Si", 0.1667, 0.8333, 0.2282], ["Si", 0.0, 0.0, 0.2282], ["Si", 0.1667, 0.3333, 0.2282], ["Si", 0.3333, 0.6667, 0.2282], ["Si", 0.3333, 0.1667, 0.2282], ["Si", 0.5, 0.5, 0.2282], ["Si", 0.6667, 0.8333, 0.2282], ["Si", 0.5, 1.0, 0.2282], ["Si", 0.6667, 0.3333, 0.2282], ["Si", 0.8333, 0.6667, 0.2282], ["Si", 0.8333, 0.1667, 0.2282], ["C", 0.1667, 0.6667, 0.2425], ["C", 0.3333, 0.0, 0.2425], ["C", 0.1667, 0.1667, 0.2425], ["C", 0.3333, 0.5, 0.2425], ["C", 0.5, 0.8333, 0.2425], ["C", 0.5, 0.3333, 0.2425], ["C", 0.6667, 0.6667, 0.2425], ["C", 0.8333, 0.0, 0.2425], ["C", 0.6667, 0.1667, 0.2425], ["C", 0.8333, 0.5, 0.2425], ["C", 0.0, 0.8333, 0.2425], ["C", 0.0, 0.3333, 0.2425], ["H", 0.1667, 0.6667, 0.2667], ["H", 0.3333, 0.0, 0.2667], ["H", 0.1667, 0.1667, 0.2667], ["H", 0.3333, 0.5, 0.2667], ["H", 0.5, 0.8333, 0.2667], ["H", 0.5, 0.3333, 0.2667], ["H", 0.6667, 0.6667, 0.2667], ["H", 0.8333, 0.0, 0.2667], ["H", 0.6667, 0.1667, 0.2667], ["H", 0.8333, 0.5, 0.2667], ["H", 0.0, 0.8333, 0.2667], ["H", 0.0, 0.3333, 0.2667], ["Zr", 0.3183, 0.3369, 0.6896], ["O", 0.2903, 0.6378, 0.7765], ["Zr", 0.2655, 0.7345, 0.817], ["N", 0.3666, 0.517, 0.9071], ["O", 0.9333, 0.178, 0.8374], ["Nb", 0.391, 0.5198, 0.8619], ["Nb", 0.2041, 0.9998, 0.8715], ["N", 0.3446, 0.1567, 0.9595], ["N", 0.6542, 0.3269, 0.6595], ["O", 0.2253, 0.6692, 0.7129], ["Nb", 0.5238, 0.1732, 0.6853], ["Zr", 0.895, 0.7019, 0.7479], ["O", 0.4893, 0.8515, 0.814], ["O", 0.8866, 0.5229, 0.906], ["Nb", 0.8738, 0.1954, 0.8835], ["Nb", 0.9855, 0.1898, 0.6871], ["O", 0.8183, 0.656, 0.6549], ["O", 0.9627, 0.3132, 0.7161], ["N", 0.8364, 0.0147, 0.7801], ["O", 0.2469, 0.8421, 0.8566], ["N", 0.8332, 0.0079, 0.9003], ["Zr", 0.6231, 0.332, 0.7512], ["Nb", 0.6996, 0.0087, 0.9328], ["Nb", 0.7319, 0.6072, 0.8143], ["O", 0.1697, 0.3376, 0.9633], ["O", 0.6675, 0.8333, 0.6607], ["Nb", 0.6777, 0.8451, 0.7052], ["N", 0.1843, 0.6724, 0.9132], ["O", 0.7809, 0.4775, 0.7185], ["O", 0.758, 0.4479, 0.8215], ["Zr", 0.7473, 0.4374, 0.8738], ["O", 0.5458, 0.5609, 0.8317], ["Zr", 0.9109, 0.3656, 0.8121], ["Nb", 0.3401, 0.804, 0.8929], ["O", 0.074, 0.5502, 0.8207], ["N", 0.5747, 0.7513, 0.7512], ["O", 0.6611, 0.3238, 0.962], ["O", 0.0289, 0.9129, 0.7387], ["N", 0.4928, 0.0033, 0.6598], ["O", 0.664, 0.8306, 0.962], ["O", 0.6195, 0.0289, 0.7623], ["O", 0.6752, 0.6862, 0.9057], ["O", 0.2192, 0.1317, 0.9018], ["Zr", 0.1028, 0.942, 0.6978], ["O", 0.2473, 0.3676, 0.8475], ["O", 0.3422, 0.4825, 0.7219], ["O", 0.1792, 0.8432, 0.6572], ["O", 0.6379, 0.1893, 0.718], ["O", 0.4323, 0.2061, 0.7729], ["Nb", 0.835, 0.1654, 0.7533], ["O", 0.7671, 0.2968, 0.7735], ["O", 0.0247, 0.513, 0.9612], ["N", 0.1524, 0.3233, 0.6609], ["O", 0.9994, 0.5974, 0.753], ["O", 0.8113, 0.3017, 0.8552], ["O", 0.3649, 0.9906, 0.9056], ["Nb", 0.287, 0.0789, 0.799], ["O", 0.8278, 0.1392, 0.9632], ["Zr", 0.0028, 0.5367, 0.7088], ["O", 0.9998, 0.0004, 0.6608], ["O", 0.8854, 0.7642, 0.7945], ["O", 0.4943, 0.4923, 0.6592], ["O", 0.0363, 0.3357, 0.9016], ["O", 0.1422, 0.1647, 0.7073], ["O", 0.5188, 0.8293, 0.9129], ["Zr", 0.1732, 0.4783, 0.9336], ["O", 0.3308, 0.6917, 0.656], ["O", 0.736, 0.7044, 0.7118], ["O", 0.3433, 0.1226, 0.8395], ["O", 0.991, 0.2908, 0.7778], ["O", 0.3459, 0.6707, 0.8569], ["Nb", 0.1667, 0.0171, 0.9402], ["N", 0.0397, 0.9626, 0.8498], ["N", 0.1565, 0.8423, 0.9601], ["O", 0.4981, 0.3325, 0.7092], ["O", 0.5195, 0.5172, 0.9627], ["O", 0.8581, 0.6651, 0.9617], ["O", 0.4851, 0.8268, 0.7078], ["O", 0.5631, 0.3283, 0.8951], ["Nb", 0.6255, 0.8861, 0.7842], ["O", 0.1243, 0.0961, 0.795], ["N", 0.8238, 0.0276, 0.7154], ["O", 0.5296, 0.0163, 0.9603], ["Nb", 0.9404, 0.0233, 0.8184], ["O", 0.9983, 0.7227, 0.7019], ["O", 0.0164, 0.0129, 0.9635], ["Nb", 0.37, 0.6523, 0.7396], ["Nb", 0.3349, 0.8366, 0.6825], ["O", 0.8063, 0.6441, 0.8574], ["O", 0.2462, 0.8905, 0.7936], ["Nb", 0.0053, 0.6853, 0.9325], ["O", 0.9976, 0.5057, 0.6607], ["O", 0.7679, 0.8636, 0.8351], ["O", 0.683, 0.5282, 0.7711], ["O", 0.3485, 0.6458, 0.9616], ["O", 0.3172, 0.9895, 0.7047], ["O", 0.3399, 0.1787, 0.6595], ["N", 0.0356, 0.8451, 0.9056], ["Nb", 0.5252, 0.6473, 0.9323], ["Zr", 0.6837, 0.5225, 0.6846], ["N", 0.7072, 0.1634, 0.9089], ["Zr", 0.528, 0.1928, 0.9303], ["Zr", 0.8555, 0.8353, 0.8798], ["O", 0.8464, 0.1649, 0.6572]]}, "structure_after_r2scan": {"lattice_angstrom": [[9.228, 5.328, 0.0], [-9.228, 5.328, 0.0], [0.0, 0.0, 44.135]], "sites_fractional": [["Si", 0.9952, 0.4999, 0.6236], ["Si", 0.1627, 0.8327, 0.6201], ["Si", 0.9957, 0.9981, 0.6233], ["Si", 0.1593, 0.3324, 0.6222], ["Si", 0.3284, 0.6684, 0.6197], ["Si", 0.3305, 0.168, 0.6217], ["Si", 0.4952, 0.4991, 0.6212], ["Si", 0.6632, 0.832, 0.6229], ["Si", 0.4967, 0.999, 0.6208], ["Si", 0.6633, 0.3326, 0.6207], ["Si", 0.8299, 0.6647, 0.6192], ["Si", 0.8312, 0.1655, 0.6202], ["C", 0.1606, 0.665, 0.6066], ["C", 0.3304, 0.0011, 0.6069], ["C", 0.1625, 0.1656, 0.6082], ["C", 0.3287, 0.4995, 0.6079], ["C", 0.4989, 0.8335, 0.607], ["C", 0.4963, 0.3335, 0.6067], ["C", 0.662, 0.6661, 0.6072], ["C", 0.8304, 0.9975, 0.6077], ["C", 0.6642, 0.1656, 0.6071], ["C", 0.8309, 0.4982, 0.6067], ["C", 0.997, 0.8341, 0.6072], ["C", 0.9963, 0.3347, 0.6073], ["Si", 0.1648, 0.6658, 0.564], ["Si", 0.333, 0.0005, 0.564], ["Si", 0.1657, 0.1661, 0.5646], ["Si", 0.3323, 0.4995, 0.5643], ["Si", 0.5004, 0.8337, 0.5641], ["Si", 0.4993, 0.3334, 0.564], ["Si", 0.6653, 0.6665, 0.5641], ["Si", 0.8329, 0.999, 0.5644], ["Si", 0.6663, 0.1664, 0.564], ["Si", 0.8333, 0.4991, 0.564], ["Si", 0.9997, 0.834, 0.5641], ["Si", 0.9996, 0.334, 0.5643], ["C", 0.1667, 0.5, 0.5497], ["C", 0.3333, 0.8333, 0.5497], ["C", 0.1667, 1.0, 0.5497], ["C", 0.3333, 0.3333, 0.5497], ["C", 0.5, 0.6667, 0.5497], ["C", 0.5, 0.1667, 0.5497], ["C", 0.6667, 0.5, 0.5497], ["C", 0.8333, 0.8333, 0.5497], ["C", 0.6667, 1.0, 0.5497], ["C", 0.8333, 0.3333, 0.5497], ["C", 0.0, 0.6667, 0.5497], ["C", 0.0, 0.1667, 0.5497], ["Si", 0.1667, 0.5, 0.5068], ["Si", 0.3333, 0.8333, 0.5068], ["Si", 0.1667, 1.0, 0.5068], ["Si", 0.3333, 0.3333, 0.5068], ["Si", 0.5, 0.6667, 0.5068], ["Si", 0.5, 0.1667, 0.5068], ["Si", 0.6667, 0.5, 0.5068], ["Si", 0.8333, 0.8333, 0.5068], ["Si", 0.6667, 1.0, 0.5068], ["Si", 0.8333, 0.3333, 0.5068], ["Si", 0.0, 0.6667, 0.5068], ["Si", 0.0, 0.1667, 0.5068], ["C", 0.1667, 0.6667, 0.4925], ["C", 0.3333, 0.0, 0.4925], ["C", 0.1667, 0.1667, 0.4925], ["C", 0.3333, 0.5, 0.4925], ["C", 0.5, 0.8333, 0.4925], ["C", 0.5, 0.3333, 0.4925], ["C", 0.6667, 0.6667, 0.4925], ["C", 0.8333, 0.0, 0.4925], ["C", 0.6667, 0.1667, 0.4925], ["C", 0.8333, 0.5, 0.4925], ["C", 0.0, 0.8333, 0.4925], ["C", 0.0, 0.3333, 0.4925], ["Si", 0.1667, 0.6667, 0.4498], ["Si", 0.3333, 0.0, 0.4498], ["Si", 0.1667, 0.1667, 0.4498], ["Si", 0.3333, 0.5, 0.4498], ["Si", 0.5, 0.8333, 0.4498], ["Si", 0.5, 0.3333, 0.4498], ["Si", 0.6667, 0.6667, 0.4498], ["Si", 0.8333, 0.0, 0.4498], ["Si", 0.6667, 0.1667, 0.4498], ["Si", 0.8333, 0.5, 0.4498], ["Si", 0.0, 0.8333, 0.4498], ["Si", 0.0, 0.3333, 0.4498], ["C", 1.0, 0.5, 0.4356], ["C", 0.1667, 0.8333, 0.4356], ["C", 0.0, 0.0, 0.4356], ["C", 0.1667, 0.3333, 0.4356], ["C", 0.3333, 0.6667, 0.4356], ["C", 0.3333, 0.1667, 0.4356], ["C", 0.5, 0.5, 0.4356], ["C", 0.6667, 0.8333, 0.4356], ["C", 0.5, 1.0, 0.4356], ["C", 0.6667, 0.3333, 0.4356], ["C", 0.8333, 0.6667, 0.4356], ["C", 0.8333, 0.1667, 0.4356], ["Si", 1.0, 0.5, 0.3927], ["Si", 0.1667, 0.8333, 0.3927], ["Si", 0.0, 0.0, 0.3927], ["Si", 0.1667, 0.3333, 0.3927], ["Si", 0.3333, 0.6667, 0.3927], ["Si", 0.3333, 0.1667, 0.3927], ["Si", 0.5, 0.5, 0.3927], ["Si", 0.6667, 0.8333, 0.3927], ["Si", 0.5, 1.0, 0.3927], ["Si", 0.6667, 0.3333, 0.3927], ["Si", 0.8333, 0.6667, 0.3927], ["Si", 0.8333, 0.1667, 0.3927], ["C", 0.1667, 0.6667, 0.3784], ["C", 0.3333, 0.0, 0.3784], ["C", 0.1667, 0.1667, 0.3784], ["C", 0.3333, 0.5, 0.3784], ["C", 0.5, 0.8333, 0.3784], ["C", 0.5, 0.3333, 0.3784], ["C", 0.6667, 0.6667, 0.3784], ["C", 0.8333, 0.0, 0.3784], ["C", 0.6667, 0.1667, 0.3784], ["C", 0.8333, 0.5, 0.3784], ["C", 0.0, 0.8333, 0.3784], ["C", 0.0, 0.3333, 0.3784], ["H", 0.1667, 0.6667, 0.3542], ["H", 0.3333, 0.0, 0.3542], ["H", 0.1667, 0.1667, 0.3542], ["H", 0.3333, 0.5, 0.3542], ["H", 0.5, 0.8333, 0.3542], ["H", 0.5, 0.3333, 0.3542], ["H", 0.6667, 0.6667, 0.3542], ["H", 0.8333, 0.0, 0.3542], ["H", 0.6667, 0.1667, 0.3542], ["H", 0.8333, 0.5, 0.3542], ["H", 0.0, 0.8333, 0.3542], ["H", 0.0, 0.3333, 0.3542], ["Si", 0.0041, 0.5004, 0.9992], ["Si", 0.1695, 0.8347, 0.9992], ["Si", 0.0034, 0.001, 0.0013], ["Si", 0.1696, 0.3328, 0.0005], ["Si", 0.3375, 0.6638, 0.999], ["Si", 0.3384, 0.1671, 0.9993], ["Si", 0.5038, 0.5005, 0.0006], ["Si", 0.669, 0.8327, 0.9997], ["Si", 0.5065, 0.0031, 0.9979], ["Si", 0.6694, 0.3331, 0.9993], ["Si", 0.8385, 0.6663, 0.9996], ["Si", 0.835, 0.1641, 1.0], ["C", 0.1712, 0.6673, 0.0131], ["C", 0.3383, 0.0001, 0.0132], ["C", 0.1711, 0.1673, 0.0143], ["C", 0.3366, 0.4992, 0.0146], ["C", 0.5022, 0.8338, 0.0129], ["C", 0.5033, 0.3341, 0.0138], ["C", 0.6714, 0.6675, 0.0136], ["C", 0.8353, 0.9984, 0.0142], ["C", 0.6701, 0.1673, 0.0139], ["C", 0.8367, 0.4992, 0.0135], ["C", 0.0023, 0.8334, 0.0144], ["C", 0.0013, 0.3325, 0.0136], ["Si", 0.1677, 0.667, 0.0564], ["Si", 0.3344, 0.9998, 0.0564], ["Si", 0.1679, 0.167, 0.057], ["Si", 0.3338, 0.4998, 0.057], ["Si", 0.4999, 0.8336, 0.0564], ["Si", 0.5001, 0.3332, 0.0568], ["Si", 0.6678, 0.6671, 0.0568], ["Si", 0.8333, 0.9994, 0.057], ["Si", 0.667, 0.1667, 0.0567], ["Si", 0.8338, 0.4995, 0.0566], ["Si", 0.0003, 0.8331, 0.057], ["Si", 0.9996, 0.3332, 0.0567], ["C", 0.1667, 0.5, 0.0712], ["C", 0.3333, 0.8333, 0.0712], ["C", 0.1667, 1.0, 0.0712], ["C", 0.3333, 0.3333, 0.0712], ["C", 0.5, 0.6667, 0.0712], ["C", 0.5, 0.1667, 0.0712], ["C", 0.6667, 0.5, 0.0712], ["C", 0.8333, 0.8333, 0.0712], ["C", 0.6667, 1.0, 0.0712], ["C", 0.8333, 0.3333, 0.0712], ["C", 0.0, 0.6667, 0.0712], ["C", 0.0, 0.1667, 0.0712], ["Si", 0.1667, 0.5, 0.1141], ["Si", 0.3333, 0.8333, 0.1141], ["Si", 0.1667, 1.0, 0.1141], ["Si", 0.3333, 0.3333, 0.1141], ["Si", 0.5, 0.6667, 0.1141], ["Si", 0.5, 0.1667, 0.1141], ["Si", 0.6667, 0.5, 0.1141], ["Si", 0.8333, 0.8333, 0.1141], ["Si", 0.6667, 1.0, 0.1141], ["Si", 0.8333, 0.3333, 0.1141], ["Si", 0.0, 0.6667, 0.1141], ["Si", 0.0, 0.1667, 0.1141], ["C", 0.1667, 0.6667, 0.1284], ["C", 0.3333, 0.0, 0.1284], ["C", 0.1667, 0.1667, 0.1284], ["C", 0.3333, 0.5, 0.1284], ["C", 0.5, 0.8333, 0.1284], ["C", 0.5, 0.3333, 0.1284], ["C", 0.6667, 0.6667, 0.1284], ["C", 0.8333, 0.0, 0.1284], ["C", 0.6667, 0.1667, 0.1284], ["C", 0.8333, 0.5, 0.1284], ["C", 0.0, 0.8333, 0.1284], ["C", 0.0, 0.3333, 0.1284], ["Si", 0.1667, 0.6667, 0.1712], ["Si", 0.3333, 0.0, 0.1712], ["Si", 0.1667, 0.1667, 0.1712], ["Si", 0.3333, 0.5, 0.1712], ["Si", 0.5, 0.8333, 0.1712], ["Si", 0.5, 0.3333, 0.1712], ["Si", 0.6667, 0.6667, 0.1712], ["Si", 0.8333, 0.0, 0.1712], ["Si", 0.6667, 0.1667, 0.1712], ["Si", 0.8333, 0.5, 0.1712], ["Si", 0.0, 0.8333, 0.1712], ["Si", 0.0, 0.3333, 0.1712], ["C", 1.0, 0.5, 0.1853], ["C", 0.1667, 0.8333, 0.1853], ["C", 0.0, 0.0, 0.1853], ["C", 0.1667, 0.3333, 0.1853], ["C", 0.3333, 0.6667, 0.1853], ["C", 0.3333, 0.1667, 0.1853], ["C", 0.5, 0.5, 0.1853], ["C", 0.6667, 0.8333, 0.1853], ["C", 0.5, 1.0, 0.1853], ["C", 0.6667, 0.3333, 0.1853], ["C", 0.8333, 0.6667, 0.1853], ["C", 0.8333, 0.1667, 0.1853], ["Si", 1.0, 0.5, 0.2282], ["Si", 0.1667, 0.8333, 0.2282], ["Si", 0.0, 0.0, 0.2282], ["Si", 0.1667, 0.3333, 0.2282], ["Si", 0.3333, 0.6667, 0.2282], ["Si", 0.3333, 0.1667, 0.2282], ["Si", 0.5, 0.5, 0.2282], ["Si", 0.6667, 0.8333, 0.2282], ["Si", 0.5, 1.0, 0.2282], ["Si", 0.6667, 0.3333, 0.2282], ["Si", 0.8333, 0.6667, 0.2282], ["Si", 0.8333, 0.1667, 0.2282], ["C", 0.1667, 0.6667, 0.2425], ["C", 0.3333, 0.0, 0.2425], ["C", 0.1667, 0.1667, 0.2425], ["C", 0.3333, 0.5, 0.2425], ["C", 0.5, 0.8333, 0.2425], ["C", 0.5, 0.3333, 0.2425], ["C", 0.6667, 0.6667, 0.2425], ["C", 0.8333, 0.0, 0.2425], ["C", 0.6667, 0.1667, 0.2425], ["C", 0.8333, 0.5, 0.2425], ["C", 0.0, 0.8333, 0.2425], ["C", 0.0, 0.3333, 0.2425], ["H", 0.1667, 0.6667, 0.2667], ["H", 0.3333, 0.0, 0.2667], ["H", 0.1667, 0.1667, 0.2667], ["H", 0.3333, 0.5, 0.2667], ["H", 0.5, 0.8333, 0.2667], ["H", 0.5, 0.3333, 0.2667], ["H", 0.6667, 0.6667, 0.2667], ["H", 0.8333, 0.0, 0.2667], ["H", 0.6667, 0.1667, 0.2667], ["H", 0.8333, 0.5, 0.2667], ["H", 0.0, 0.8333, 0.2667], ["H", 0.0, 0.3333, 0.2667], ["Zr", 0.3111, 0.3344, 0.6898], ["O", 0.3293, 0.6881, 0.7774], ["Zr", 0.2727, 0.7581, 0.8192], ["N", 0.3561, 0.5176, 0.9074], ["O", 0.8972, 0.1106, 0.8414], ["Nb", 0.3704, 0.5167, 0.8624], ["Nb", 0.1955, 0.0036, 0.8713], ["N", 0.3402, 0.1565, 0.9599], ["N", 0.6514, 0.3263, 0.6599], ["O", 0.2127, 0.6569, 0.7133], ["Nb", 0.5158, 0.1696, 0.6845], ["Zr", 0.8799, 0.6909, 0.75], ["O", 0.4976, 0.8801, 0.8183], ["O", 0.8788, 0.5167, 0.9066], ["Nb", 0.8691, 0.1907, 0.8811], ["Nb", 0.9777, 0.1849, 0.6873], ["O", 0.8232, 0.656, 0.6558], ["O", 0.9535, 0.3087, 0.7161], ["N", 0.7963, 0.0052, 0.7817], ["O", 0.2506, 0.8564, 0.8582], ["N", 0.8303, 0.0042, 0.9018], ["Zr", 0.6025, 0.3364, 0.7511], ["Nb", 0.7015, 0.0108, 0.9321], ["Nb", 0.7134, 0.6152, 0.8177], ["O", 0.1668, 0.3388, 0.9637], ["O", 0.6613, 0.8293, 0.6606], ["Nb", 0.672, 0.8414, 0.7052], ["N", 0.1798, 0.6726, 0.9141], ["O", 0.7775, 0.4805, 0.7191], ["O", 0.7492, 0.4557, 0.8211], ["Zr", 0.7492, 0.4222, 0.8727], ["O", 0.5209, 0.5445, 0.8312], ["Zr", 0.9126, 0.4203, 0.8024], ["Nb", 0.3365, 0.8077, 0.8949], ["O", 0.0894, 0.5735, 0.8199], ["N", 0.574, 0.7466, 0.7477], ["O", 0.6582, 0.3253, 0.9623], ["O", 0.0077, 0.9056, 0.7394], ["N", 0.4833, 0.9975, 0.6604], ["O", 0.6604, 0.8316, 0.962], ["O", 0.5809, 0.0142, 0.7595], ["O", 0.6666, 0.6851, 0.9077], ["O", 0.1998, 0.1267, 0.9018], ["Zr", 0.0902, 0.9355, 0.6994], ["O", 0.2161, 0.3719, 0.8486], ["O", 0.3313, 0.4729, 0.7234], ["O", 0.1683, 0.8361, 0.6576], ["O", 0.6241, 0.1885, 0.7182], ["O", 0.4123, 0.217, 0.773], ["Nb", 0.8068, 0.1557, 0.754], ["O", 0.7309, 0.28, 0.7725], ["O", 0.0184, 0.5104, 0.9617], ["N", 0.1452, 0.3206, 0.6615], ["O", 0.9659, 0.567, 0.7624], ["O", 0.8455, 0.3201, 0.8505], ["O", 0.3472, 0.99, 0.9083], ["Nb", 0.2685, 0.0893, 0.7992], ["O", 0.8257, 0.141, 0.963], ["Zr", 0.9924, 0.5232, 0.7073], ["O", 0.9927, 0.9969, 0.6613], ["O", 0.8689, 0.7715, 0.794], ["O", 0.4906, 0.4917, 0.6595], ["O", 0.026, 0.3242, 0.9023], ["O", 0.1362, 0.1607, 0.7076], ["O", 0.5136, 0.8324, 0.9145], ["Zr", 0.1599, 0.4708, 0.9336], ["O", 0.323, 0.6886, 0.6563], ["O", 0.7392, 0.7067, 0.7109], ["O", 0.3266, 0.1371, 0.8395], ["O", 0.9639, 0.2891, 0.7775], ["O", 0.3436, 0.6798, 0.858], ["Nb", 0.1665, 0.0145, 0.9404], ["N", 0.0267, 0.9469, 0.8496], ["N", 0.1522, 0.8394, 0.9603], ["O", 0.4926, 0.334, 0.709], ["O", 0.5132, 0.5154, 0.9632], ["O", 0.8528, 0.6625, 0.9624], ["O", 0.4733, 0.8186, 0.7072], ["O", 0.563, 0.3187, 0.8942], ["Nb", 0.5877, 0.8787, 0.7824], ["O", 0.0964, 0.0882, 0.7938], ["N", 0.8128, 0.0271, 0.7162], ["O", 0.5274, 0.0198, 0.9604], ["Nb", 0.9116, 0.9807, 0.8168], ["O", 0.0049, 0.7171, 0.707], ["O", 0.0178, 0.0117, 0.9639], ["Nb", 0.37, 0.6523, 0.7385], ["Nb", 0.3223, 0.8306, 0.6829], ["O", 0.7909, 0.6289, 0.8595], ["O", 0.2406, 0.906, 0.795], ["Nb", 0.9963, 0.6797, 0.9331], ["O", 0.9917, 0.5015, 0.661], ["O", 0.7422, 0.8147, 0.8364], ["O", 0.6724, 0.5325, 0.7718], ["O", 0.3438, 0.6446, 0.9617], ["O", 0.3043, 0.9822, 0.7055], ["O", 0.3377, 0.178, 0.6597], ["N", 0.0245, 0.8375, 0.9065], ["Nb", 0.5146, 0.6449, 0.9337], ["Zr", 0.6797, 0.5215, 0.684], ["N", 0.7032, 0.1609, 0.9062], ["Zr", 0.5256, 0.1924, 0.9312], ["Zr", 0.846, 0.8248, 0.8823], ["O", 0.8408, 0.1633, 0.6575]]}, "definitions": "The barrier for holes is the channel's valence edge less the insulator's, and that for electrons is the insulator's conduction edge less the channel's. By our own rule, the glass's valence edge passes over one filled level for every 20 anions, which in oxides usually puts it 0.2 to 0.7 eV under the highest, and with nitrogen can put it further. Its conduction edge passes over up to as many empty levels that are spread over fewer than ten atoms.", "run_times": ["r²SCAN and HSE06 on the channel's crystal (8 atoms): 8 s on 16 vCPUs (Intel Xeon).", "melt, quench and vibrations of the glass with PET-MAD, 6 runs (102 atoms): 4,141 to 4,294 s each on 4 vCPUs (AMD EPYC).", "r²SCAN relaxation of the glass in the DFT code, 6 runs (102 atoms): 240 to 1,020 s each on 16 vCPUs (Intel Xeon).", "levels of the glass in the DFT code, once with HSE06 and twice with dielectric-dependent PBE0, 6 runs (102 atoms): 253 to 1,214 s each on 16 vCPUs (AMD EPYC, Intel Xeon).", "melt and quench of the insulator on the channel with PET-MAD, 10 runs (272 atoms): 1,066 to 2,393 s each on 16 vCPUs (AMD EPYC, Intel Xeon).", "r²SCAN relaxation of the stack in the DFT code, 10 runs (368 atoms): 177 to 637 s each on 16 vCPUs (AMD EPYC, Intel Xeon)."]}